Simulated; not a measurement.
{"formula": "Ba3Ge2N2", "space_group": "P2_1/m", "property": "phonon-limited electrical resistivity", "method": {"name": "Harmonic phonons and their coupling to the electrons by linear response in r²SCAN, without spin–orbit coupling, and then the Boltzmann equation, whose result our own script scales to the converged plasma energy", "program": "dft", "known_error": "In our tests it gave 0.35 to 1.6 times the measured resistivities of 37 compounds, and typically 0.85 times."}, "notes": ["The mesh of phonons stands for a supercell 12 Å wide. The electrons' smearing of 0.4 eV, with which the phonons were calculated, can hide a weak charge-density wave. For the sums over the Fermi surface, the phonons and their coupling were interpolated onto a much denser mesh.", "The resistivity that is given without an axis is the inverse of the conductivity's mean over directions, the mean free path is a mean too, and the plasma energy a root mean square.", "In our tests on 20 superconductors, λ in r²SCAN was typically 1.5 times the value inferred from experiment."], "caution": "Some of these results are doubtful; see the notes after them.", "structure": {"cell": {"a": 9.627, "b": 4.016, "c": 10.111, "beta": 113.66}, "sites": [["Ba", "2e", 0.0284, 0.25, 0.1738], ["Ba", "2e", 0.6158, 0.25, 0.8572], ["Ba", "2e", 0.8129, 0.25, 0.4415], ["Ge", "2e", 0.2469, 0.25, 0.8467], ["Ge", "2e", 0.4222, 0.25, 0.4452], ["N", "2e", 0.0702, 0.25, 0.6756], ["N", "2e", 0.181, 0.25, -0.0017]], "relaxed_in": "r²SCAN+rVV10", "starting_structure": "a measured one from the Crystallography Open Database"}, "values": {"resistivity_300K_microohm_cm": 65, "principal_resistivity_300K_microohm_cm": [23, 680, 1500], "directions_of_principal_resistivity": ["along b", "at 52° to c", "at 28° to a"], "resistivity_rise_300K_percent_per_K": 0.39, "resistivity_77K_microohm_cm": 10, "resistivity_of_8nm_wire_along_best_of_three_axes_300K_microohm_cm": 30, "current_weighted_mean_free_path_300K_nm": 9.1, "drude_lifetime_300K_fs": 20, "electronic_thermal_conductivity_by_wiedemann_franz_300K_W_per_m_K": 11, "plasma_energy_eV": 2.0, "principal_plasma_energy_eV": [0.4, 0.62, 3.3], "directions_of_principal_plasma_energy": ["at 29° to a", "at 53° to c", "along b"], "root_mean_square_fermi_speed_1e6_m_per_s": 0.45, "states_of_both_spins_at_fermi_level_per_eV_per_atom": 0.19, "electron_phonon_coupling_lambda": 0.23, "transport_electron_phonon_coupling": 0.23, "phonon_energy_below_which_half_of_the_transport_coupling_lies_meV": 14, "phonon_energy_below_which_half_of_the_resistivity_at_77K_lies_meV": 11}, "ground_state": {"method": "r²SCAN+rVV10", "program": "dft", "energy_above_hull_meV_per_atom": 0, "magnetic_order": "none"}, "notes_on_the_results": {"notes": ["The values aren't for the structure given, but for the one to which it relaxes again in r²SCAN without dispersion forces, where its volume is 1.8% larger.", "In μΩ cm, the resistivity is 1207 times the transport coupling, λ_tr, over the square of the plasma energy in eV, times 0.91 for how fully 300 K excites the phonons, and times 0.99 for the rest: the current favours the states that scatter least, and the bands change within kT of the Fermi level. The rise with temperature and the value at 77 K are by Ziman's formula, which at 77 K lay 10 to 80% above the full Boltzmann equation in our tests.", "The wire is a square one along b, the best of three directions at right angles, whose walls scatter every electron diffusely. Wires in other directions may differ: in our two tests on cubic metals, they gave up to 7% more in NiAl, and about twice as much in ReO₃.", "The mean free path isn't scaled to the converged plasma energy, and its convergence with the mesh for the Fermi surface wasn't checked. With an eighth of the points on the mesh for the Fermi surface, the resistivity comes out 1% higher, and the wire's differs by 1%. The full mesh's density of states is within 3% of the converged one. The phonons' own mesh wasn't refined. The phonons were calculated directly at none of the wavevectors that would double the primitive cell, so an instability there could be missed."]}, "run_times": {"this_property": ["r²SCAN single point (14 atoms, 32 k-points): 19 s on 4 vCPUs (Intel Xeon).", "r²SCAN single point (14 atoms, 240 k-points): 10 s on 16 vCPUs (AMD EPYC).", "r²SCAN relaxation (14 atoms, 120 k-points, 7 steps): 13 s on 16 vCPUs (AMD EPYC).", "r²SCAN DFPT electron–phonon coupling with its ground state, Boltzmann resistivity and Eliashberg equations (14 atoms, 243 k-points, 9-point q-mesh, 4,608-point fine k- and q-mesh): 83 min on 60 vCPUs (Intel Xeon).", "Together these used 83 vCPU-hours."]}}